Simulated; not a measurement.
{"formula": "Co2TaS3", "space_group": "P2_1/m", "property": "plasma frequency and Fermi velocity", "method": {"name": "r²SCAN+rVV10", "program": "The DFT code and BoltzTraP2 26.3.1", "known_error": "In our tests on 28 metals, its plasma frequencies missed the measured ones by 13% in the median and were mostly too high, most of all in the magnets Fe and FeSn, at 1.7 and 2.6 times the measured."}, "notes": ["BoltzTraP2 interpolated the bands from 1008 irreducible k-points. The sums over the Fermi surface are at 300 K, without spin–orbit coupling. The plasma frequency is Drude's, unscreened. All electrons are taken to have one mean free path λ, which isn't calculated. Correlations that make electrons heavier are left out.", "These are the figures of the magnetic order that is given, and can change much with that order.", "The remaining notes are on the crystal's structure and ground state.", "r²SCAN+rVV10 can give a metal moments that are too large, or that the real one lacks, and can choose the wrong order.", "r²SCAN puts the magnetic metals Cr, Fe and Co too low in energy beside many of their compounds, so this crystal's energy above the hull may be too high."], "caution": "Some of these results are doubtful; see the notes after them.", "structure": {"cell": {"a": 6.594, "b": 3.498, "c": 9.228, "beta": 99.5}, "sites": [["Co", "2e", 0.0579, 0.25, 0.4258], ["Co", "2e", 0.6249, 0.25, 0.0797], ["Ta", "2e", 0.2076, 0.25, 0.7026], ["S", "2e", 0.5509, 0.25, 0.8289], ["S", "2e", 0.7327, 0.25, 0.4895], ["S", "2e", 0.9668, 0.25, 0.1727]], "relaxed_in": "r²SCAN+rVV10", "starting_structure": "a guess, made by putting other elements into a known structure and scaling its cell"}, "values": {"plasma_frequency_eV": 0.4, "rms_fermi_velocity_1e5_m_per_s": 2.28, "resistivity_times_mean_free_path_1e-16_ohm_m2": 815, "lowest_plasma_frequency_eV": 0.1, "highest_plasma_frequency_eV": 0.67, "resistivity_times_mean_free_path_along_best_axis_1e-16_ohm_m2": 314, "resistivity_times_mean_free_path_along_worst_axis_1e-16_ohm_m2": null}, "ground_state": {"method": "r²SCAN+rVV10", "program": "dft", "energy_above_hull_meV_per_atom": 173, "magnetic_order": "antiferromagnetic"}, "notes_on_the_results": {"notes": ["The plasma frequency is 0.67 eV along b, 0.16 at 4° from [101] and 0.10 at 15° from [10−1], with a root mean square of 0.40. On their own k-mesh, these sums have 0.021 states per eV and atom at the Fermi level.", "The resistivity times λ is 314 × 10⁻¹⁶ Ω m² along b, 2900 at 7° from [101] and 6500 at 12° from [10−1], with a harmonic mean of 815. A product of over 999 isn't given as a value, since it is only rough, and the k-mesh's noise can make it far too low.", "A plasma frequency under 0.2 eV may be mostly the k-mesh's noise.", "In this method it has few carriers, whose number rests on a slight overlap of the bands, so these figures are only rough.", "The remaining notes are on the crystal's structure and ground state.", "The ground state's bands, in r²SCAN+rVV10, touch or overlap only slightly, and that functional can close a real gap."]}, "run_times": {"this_property": ["r²SCAN+rVV10 single point with band energies, 9 runs (24 atoms, 216 k-points, spin-polarised): from 60 s (bands at 55 k-points) to 2.2 min (bands at 368 k-points) on 16 vCPUs (AMD EPYC), summing to 16 min.", "BoltzTraP2, band interpolation and Boltzmann transport, 4 runs (24 atoms, 12 bands): from 3 s (55 irreducible k-points) to 7 s (1,008 irreducible k-points) on 4 vCPUs (AMD EPYC), summing to 17 s.", "Together these used 4.2 vCPU-hours."]}}